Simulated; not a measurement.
{"series": "Ions by the loss of NH3 from Zr(NH3)X4, in the gas", "what_changes": "the ligand X", "about": "These values are gathered from the members' own records, and the series may have further members that aren't given here. A pair of members is compared in the methods that have both. The methods disagree on it if two put it in opposite orders, each by more than any stated margin, and it's otherwise too close to tell if one is within that margin. Signs are counted likewise. A percentage is null where the mean size is within the margin. Agreement between methods doesn't show that they're right.", "quantities": [{"quantity": "the threshold at 0 K of dissociative ionisation, in eV", "methods_and_checks": ["A threshold is the least energy that an electron has to bring for the parts at rest, with no barrier or resonance calculated, and a negative one means that the step gives out energy. Single points in PySCF, in a triple-zeta basis with diffuse functions (quadruple zeta for CCSD(T)), on ωB97X-D3(BJ) structures, with a shared spin–orbit shift and, unless the value is vertical, zero-point energy. A member may never have been made. Each ion has the lowest form that any start reached. Other isomers weren't searched for, and may lie lower. The check that follows covers only the members that are marked as within it. On 16 measured thresholds of dissociative ionisation (of halomethanes, three hydrides and three carbonyls), ωB97M-V is off by a mean of 0.25 eV (2.1%), which passes the limit of 3% that was set beforehand, as do its trends."], "members": [{"member": "e⁻ + ZrF4(NH3) → ZrF4⁺ + NH3 + 2 e⁻ (X = F)", "ωB97M-V": 14.76, "PBE0-D3(BJ)": 14.57, "r²SCAN-D4": 14.4, "B2GP-PLYP-D3(BJ)": 15.02, "CCSD(T)": 15.1}, {"member": "e⁻ + ZrCl4(NH3) → ZrCl4⁺ + NH3 + 2 e⁻ (X = Cl)", "ωB97M-V": 12.25, "PBE0-D3(BJ)": 12.04, "r²SCAN-D4": 11.98, "B2GP-PLYP-D3(BJ)": 12.26, "CCSD(T)": 12.34}, {"member": "e⁻ + Zr(OMe)4(NH3) → Zr(OMe)4⁺ + NH3 + 2 e⁻ (X = OMe, methoxo)", "ωB97M-V": 9.54, "PBE0-D3(BJ)": 9.32, "r²SCAN-D4": 9.19, "B2GP-PLYP-D3(BJ)": 9.58}], "agreement": {"margin": 0.05, "all methods": {"on_each_member's_sign": {"agree": 3, "disagree": 0}, "on_each_pair's_order": {"agree": 3, "disagree": 0}}, "PBE0-D3(BJ) against ωB97M-V": {"on_each_member's_sign": {"agree": 3, "disagree": 0}, "on_each_pair's_order": {"agree": 3, "disagree": 0}, "mean_difference": -0.207, "mean_absolute_difference_as_percent_of_the_mean_size": 1.7, "mean_absolute_difference_in_changes_between_members_as_percent_of_their_mean_size": 0.6}, "r²SCAN-D4 against ωB97M-V": {"on_each_member's_sign": {"agree": 3, "disagree": 0}, "on_each_pair's_order": {"agree": 3, "disagree": 0}, "mean_difference": -0.327, "mean_absolute_difference_as_percent_of_the_mean_size": 2.7, "mean_absolute_difference_in_changes_between_members_as_percent_of_their_mean_size": 1.7}, "B2GP-PLYP-D3(BJ) against ωB97M-V": {"on_each_member's_sign": {"agree": 3, "disagree": 0}, "on_each_pair's_order": {"agree": 3, "disagree": 0}, "mean_difference": 0.103, "mean_absolute_difference_as_percent_of_the_mean_size": 0.8, "mean_absolute_difference_in_changes_between_members_as_percent_of_their_mean_size": 4.8}, "CCSD(T) against ωB97M-V": {"on_each_member's_sign": {"agree": 2, "disagree": 0}, "on_each_pair's_order": {"agree": 1, "disagree": 0}, "mean_difference": 0.215, "mean_absolute_difference_as_percent_of_the_mean_size": 1.6, "mean_absolute_difference_in_changes_between_members_as_percent_of_their_mean_size": 10.0}}}, {"quantity": "the threshold at 0 K of dissociative attachment, with the electron on what remains, in eV", "methods_and_checks": ["A threshold is the least energy that an electron has to bring for the parts at rest, with no barrier or resonance calculated, and a negative one means that the step gives out energy. Single points in PySCF, in a triple-zeta basis with diffuse functions (quadruple zeta for CCSD(T)), on ωB97X-D3(BJ) structures, with a shared spin–orbit shift and, unless the value is vertical, zero-point energy. A member may never have been made. Each ion has the lowest form that any start reached. Other isomers weren't searched for, and may lie lower. Thresholds of attachment aren't checked against measurements."], "members": [{"member": "e⁻ + ZrF4(NH3) → ZrF4⁻ + NH3 (X = F)", "ωB97M-V": 0.4, "PBE0-D3(BJ)": 0.37, "r²SCAN-D4": 0.36, "B2GP-PLYP-D3(BJ)": 0.44, "CCSD(T)": 0.42}, {"member": "e⁻ + ZrCl4(NH3) → ZrCl4⁻ + NH3 (X = Cl)", "ωB97M-V": -0.74, "PBE0-D3(BJ)": -0.66, "r²SCAN-D4": -0.61, "B2GP-PLYP-D3(BJ)": -0.56, "CCSD(T)": -0.63}, {"member": "e⁻ + Zr(OMe)4(NH3) → Zr(OMe)4⁻ + NH3 (X = OMe, methoxo)", "ωB97M-V": 1.07, "PBE0-D3(BJ)": 0.99, "r²SCAN-D4": 0.89, "B2GP-PLYP-D3(BJ)": 1.16}], "agreement": {"margin": 0.05, "all methods": {"on_each_member's_sign": {"agree": 3, "disagree": 0}, "on_each_pair's_order": {"agree": 3, "disagree": 0}}, "PBE0-D3(BJ) against ωB97M-V": {"on_each_member's_sign": {"agree": 3, "disagree": 0}, "on_each_pair's_order": {"agree": 3, "disagree": 0}, "mean_difference": -0.01, "mean_absolute_difference_as_percent_of_the_mean_size": 8.6, "mean_absolute_difference_in_changes_between_members_as_percent_of_their_mean_size": 8.8}, "r²SCAN-D4 against ωB97M-V": {"on_each_member's_sign": {"agree": 3, "disagree": 0}, "on_each_pair's_order": {"agree": 3, "disagree": 0}, "mean_difference": -0.03, "mean_absolute_difference_as_percent_of_the_mean_size": 15.8, "mean_absolute_difference_in_changes_between_members_as_percent_of_their_mean_size": 17.1}, "B2GP-PLYP-D3(BJ) against ωB97M-V": {"on_each_member's_sign": {"agree": 3, "disagree": 0}, "on_each_pair's_order": {"agree": 3, "disagree": 0}, "mean_difference": 0.103, "mean_absolute_difference_as_percent_of_the_mean_size": 14.0, "mean_absolute_difference_in_changes_between_members_as_percent_of_their_mean_size": 7.7}, "CCSD(T) against ωB97M-V": {"on_each_member's_sign": {"agree": 2, "disagree": 0}, "on_each_pair's_order": {"agree": 1, "disagree": 0}, "mean_difference": 0.065, "mean_absolute_difference_as_percent_of_the_mean_size": 11.4, "mean_absolute_difference_in_changes_between_members_as_percent_of_their_mean_size": 7.9}}}]}